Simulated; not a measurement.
{"formula": "Mg2ScSe3", "space_group": "C2/m", "property": "band gap", "method": {"name": "HSE06, without phonons or spin–orbit coupling", "program": "dft", "known_error": "We have no test on such magnets, and in our tests on 44 magnetic insulators of 3d metals HSE06 missed the measured gap by 0.7 eV on average."}, "notes": ["Whether the gap is direct is judged in the zone of the magnetic cell, which is 4 times as large as the crystal's primitive cell and folds its bands.", "The remaining notes are on the crystal's structure and ground state.", "r²SCAN can give a metal moments that are too large, or that the real one lacks, and can choose the wrong order."], "caution": "Some of these results are doubtful; see the notes after them.", "structure": {"cell": {"a": 14.495, "b": 3.848, "c": 9.316, "beta": 105.46}, "sites": [["Mg", "4i", 0.1655, 0, 0.8337], ["Mg", "4i", 0.3321, 0, 0.665], ["Sc", "2a", 0, 0, 0], ["Sc", "2d", 0, 0.5, 0.5], ["Se", "4i", 0.1408, 0, 0.5303], ["Se", "4i", 0.1966, 0, 0.1414], ["Se", "4i", 0.4742, 0, 0.198]], "relaxed_in": "r²SCAN", "starting_structure": "a calculated one from the Alexandria database"}, "values": {"band_gap_eV": 0.46, "gap_type": "indirect", "least_direct_gap_eV": 0.57, "sizes_of_the_largest_moments_within_atomic_spheres_μB": {"Sc": 0.54}}, "ground_state": {"method": "r²SCAN", "program": "dft", "energy_above_hull_meV_per_atom": 93, "band_gap_eV": 0.0, "magnetic_order": "antiferromagnetic"}, "notes_on_the_results": {"notes": ["HSE06's run for the gap ends with other moments than the ground state's: the moment on one Sc goes from 0.00 to 0.52 μB.", "The remaining notes are on the crystal's structure and ground state.", "In its magnetic order, a distortion shifts atoms by up to 0.03 Å, which is averaged out in the structure that is given."]}, "run_times": {"this_property": ["HSE06 single point with band energies, 2 runs (48 atoms, 6 k-points, spin-polarised): 3.8 min (bands at 3 k-points) and 12 min (bands at 7 k-points) on 32 vCPUs (Intel Xeon)."]}}